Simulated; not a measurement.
{"formula": "MoTe2", "space_group": "P6_3/mmc", "property": "a dopant's or impurity's charge states, levels and formation energy", "of": {"defect": "Ir on Mo's site"}, "series": ["Guests on Mo's site in MoTe2 (P6_3/mmc)", "Ir on Mo's site in different crystals"], "results": {"r²SCAN+rVV10": {"method": {"name": "r²SCAN+rVV10 supercell at one k-point, searched from several starting structures in PBEsol, corrected for its size, and set against HSE06's band edges, with the energies of the states that are stable or nearly so from a larger supercell of 114 atoms at four k-points", "program": "VASP 6.6.1 for the supercells and the alignment of the band edges, and our DFT code for the host's permittivities, gap in HSE06 and competing phases, with our own scripts for the search, the relaxations and the size correction", "known_error": "As it's run here, against 33 measured levels of 4d and 5d metals on a site (21 in Si or Ge), this method was 0.18 eV off on average, or 14% of the gap (35% at worst), and mostly too high, where guessing mid-gap is 26% off. Any that it didn't find in the gap (5) count as at its edge. That passed our mark. The tests of the method as it's run here weren't blind: the calculation, and our rules for which values count, were refined after results on those cases had been seen, though nothing was fitted to them. Formation energies were checked only for 8 interstitial 3d metals in Si, and were 0.43 eV (16%) from measured ones on average, and mostly too low.", "formation_energies": "They are VASP's, all raised by 0.03 eV, which is our DFT code's difference from it on single points at a charge of 0, each with its own elements. That is because VASP's PAW files here are lighter."}, "values": {"host_band_gap_in_HSE06_eV": 1.19, "stable_charges": [2, 1, 0, -1], "transition_levels": [{"charges": "+2/+1", "above_valence_band_eV": 0.29, "below_conduction_band_eV": 0.9}, {"charges": "+1/0", "above_valence_band_eV": 0.59, "below_conduction_band_eV": 0.6}, {"charges": "0/-1", "above_valence_band_eV": 0.98, "below_conduction_band_eV": 0.21}], "formation_energy_with_fermi_level_at_valence_band_top_eV": {"+3": 1.02, "+2": 0.91, "+1": 1.21, "0": 1.8, "-1": 2.78, "-2": 4.06, "-3": 5.8}, "formation_energy_with_fermi_level_in_mid_gap_eV": 1.8, "growth_for_these_energies": {"favours_the_defect": "most", "chemical_potentials_from_elements_at_0_K_eV": {"Ir": -0.79, "Mo": -0.69}, "in_equilibrium_with": ["solid IrTe₂ from the Materials Project"]}, "unpaired_electrons": {"+2": 1, "+1": 0, "0": 1, "-1": null}, "capture_of_a_carrier": {"check_of_the_relaxation_energy": {"method": "r²SCAN+rVV10 in VASP, on its own structures, corrected for each cell's size", "in_the_first_supercell_at_one_k_point_eV": 0.08, "in_114_atoms_with_four_k_points_eV": 0.09}, "charge_before": 1, "captures": "electron", "zero_phonon_line_eV": 0.59, "relaxation_energy_eV": 0.08, "mean_phonon_energy_meV": null, "huang_rhys_factor": null, "classical_barrier_to_nonradiative_capture_eV": null, "emission_peak_if_radiative_eV": 0.52, "emission_width_at_300_K_eV": 0.15}}, "bader_charges": {"method": "Bader's partition of r²SCAN+rVV10's density in our DFT code, on VASP's structures and spins, in units of e. They are usually much smaller than formal charges.", "by_the_cell's_charge": {"+2": {"guest": -0.49, "atom_that_it_replaces": 0.68, "nearest_neighbours": [{"element": "Te", "count": 6, "mean_charge": -0.06, "in_the_perfect_crystal": -0.34}]}, "+1": {"guest": -0.51, "atom_that_it_replaces": 0.68, "nearest_neighbours": [{"element": "Te", "count": 6, "mean_charge": -0.09, "in_the_perfect_crystal": -0.34}]}, "0": {"guest": -0.5, "atom_that_it_replaces": 0.68, "nearest_neighbours": [{"element": "Te", "count": 6, "mean_charge": -0.13, "in_the_perfect_crystal": -0.34}]}, "−1": {"guest": -0.49, "atom_that_it_replaces": 0.68, "nearest_neighbours": [{"element": "Te", "count": 6, "mean_charge": -0.17, "in_the_perfect_crystal": -0.34}]}}}, "second_code": {"method": "Our DFT code repeated the stable states in r²SCAN+rVV10 as single points on VASP's structures and spins, with its own PAW files and its own energies of the elements. It then searched each for a lower electronic state, with the spin free and the atoms held. The structures, the band edges, any change in a larger supercell and any hydrogen-like estimate are taken from the first calculation, so those aren't checked.", "levels_above_valence_band": {"(+2/+1)": {"VASP_eV": 0.29, "dft_eV": 0.3, "difference_as_percent_of_the_gap": 0.8}, "(+1/0)": {"VASP_eV": 0.59, "dft_eV": 0.6, "difference_as_percent_of_the_gap": 0.3}, "(0/−1)": {"VASP_eV": 0.98, "dft_eV": 0.97, "difference_as_percent_of_the_gap": -0.4}}, "formation_energy_from_the_elements_in_mid_gap": {"VASP_eV": 1.67, "dft_eV": 1.7, "difference_as_percent": 1.9}, "search_by_charge": {"+2": "It found no state more than 0.05 eV lower.", "+1": "It found no state more than 0.05 eV lower.", "0": "It found no state more than 0.05 eV lower.", "−1": "It found no state more than 0.05 eV lower."}}, "g0w0": {"method": "Our DFT code ran G₀W₀ from r²SCAN, without spin–orbit coupling, on the host's own cell, with a k-mesh of 5×5×2, and on the defect's closed shells, with the supercell's 54 sites and one k-point. A closed shell's quasiparticle gives the level with the atoms held, and our own code corrects that for the cell's size, taking its charge as a point. It also adds the change that treating the layers as dielectric slabs makes to r²SCAN+rVV10's level in that cell. VASP's energy of the relaxation that follows is added where an electron leaves, and subtracted where one arrives. A level that takes several electrons at once is the mean of its steps. These levels weren't converged in the cell's size or checked against measurements, and a d or f level can depend strongly on the functional from which G₀W₀ starts.", "host's_gap_eV": 1.09, "levels": {"(+2/+1)": {"r²SCAN+rVV10's_level_as_percent_of_HSE06's_gap": 25, "G₀W₀'s_level_above_its_valence_band_eV": 0.1, "as_percent_of_its_gap": 9, "steps": [{"from_charge": 1, "to_charge": 2, "G₀W₀'s_level_with_the_atoms_held_eV": -0.01, "r²SCAN+rVV10's_relaxation_energy_eV": 0.06, "change_in_a_larger_supercell_eV": 0.04}]}, "(+1/0)": {"r²SCAN+rVV10's_level_as_percent_of_HSE06's_gap": 50, "G₀W₀'s_level_above_its_valence_band_eV": 0.47, "as_percent_of_its_gap": 43, "steps": [{"from_charge": 1, "to_charge": 0, "G₀W₀'s_level_with_the_atoms_held_eV": 0.64, "r²SCAN+rVV10's_relaxation_energy_eV": 0.07, "change_in_a_larger_supercell_eV": -0.09}]}}}}, "HSE06": {"method": {"name": "HSE06 supercell at one k-point, with the atoms relaxed from where r²SCAN+rVV10 left them after a search in PBEsol, and also from where the other hybrid did, and corrected for its size, with r²SCAN+rVV10's changes of energy in a larger supercell of 114 atoms at four k-points", "program": "Our DFT code, after the semilocal runs in VASP 6.6.1, with our own scripts for the search, the relaxations and the size correction", "known_error": "As it's run here, against 33 measured levels of 4d and 5d metals on a site (21 in Si or Ge), this method was 0.12 eV off on average, or 10% of the gap (32% at worst), and mostly too high, where guessing mid-gap is 26% off. Any that it didn't find in the gap (6) count as at its edge. That passed our mark. The tests of the method as it's run here weren't blind: the calculation, and our rules for which values count, were refined after results on those cases had been seen, though nothing was fitted to them."}, "values": {"host_band_gap_eV": 1.21, "stable_charges": [2, 1, 0, -1], "transition_levels": [{"charges": "+2/+1", "above_valence_band_eV": 0.16, "below_conduction_band_eV": 1.05}, {"charges": "+1/0", "above_valence_band_eV": 0.39, "below_conduction_band_eV": 0.81}, {"charges": "0/-1", "above_valence_band_eV": 0.75, "below_conduction_band_eV": 0.46}]}}, "DD-RSH-CAM": {"method": {"name": "DD-RSH-CAM supercell at one k-point, with the atoms relaxed from where r²SCAN+rVV10 left them after a search in PBEsol, and also from where the other hybrid did, and corrected for its size, with r²SCAN+rVV10's changes of energy in a larger supercell of 114 atoms at four k-points", "program": "Our DFT code, after the semilocal runs in VASP 6.6.1, with our own scripts for the search, the relaxations and the size correction", "known_error": "As it's run here, against 31 measured levels of 4d and 5d metals on a site (21 in Si or Ge), this method was 0.17 eV off on average, or 13% of the gap (32% at worst), and mostly too high, where guessing mid-gap is 25% off. Any that it didn't find in the gap (6) count as at its edge. That passed our mark. It gave no value for 2 more. The tests of the method as it's run here weren't blind: the calculation, and our rules for which values count, were refined after results on those cases had been seen, though nothing was fitted to them."}, "values": {"host_band_gap_eV": 1.14, "stable_charges": null, "transition_levels": [{"charges": "+2/+1", "above_valence_band_eV": null, "below_conduction_band_eV": null}, {"charges": "+1/0", "above_valence_band_eV": null, "below_conduction_band_eV": null}, {"charges": "0/-1", "above_valence_band_eV": null, "below_conduction_band_eV": null}, {"charges": "-1/-2", "above_valence_band_eV": null, "below_conduction_band_eV": null}]}}}, "formation_energy_from_the_elements_in_mid_gap": {"about": "The guest comes from its element at 0 K, and any atom that it replaces returns to its own, so no compound limits their chemical potentials. The Fermi level is in the middle of HSE06's gap, and each method has its own lowest charge there. The elements have r²SCAN's structures and magnetic orders in each method, but for weak moments and moves worth under 0.05 eV, and any change that r²SCAN found in a larger supercell is added in each. Unless it's noted otherwise, the r²SCAN and rev-vdW-DF2 values are VASP's, shifted by our DFT code's difference from it on single points in r²SCAN. The HSE06 value comes from the same code and supercells as its levels, with no dispersion forces. The rev-vdW-DF2 value comes from single points in VASP on r²SCAN's structures and spins, at each charge within 0.5 eV of the lowest in r²SCAN. HSE06's and rev-vdW-DF2's formation energies haven't been checked against measurements. The charge in mid-gap is 0 in r²SCAN+rVV10, 0 in HSE06, +1 in rev-vdW-DF2. HSE06's value rests on elemental Ir and Mo, and a hybrid is poorly suited to a metal with partly filled d bands.", "r²SCAN+rVV10": {"program": "VASP, shifted towards our DFT code", "charge": 0, "energy_eV": 1.7}, "HSE06": {"program": "our DFT code", "charge": 0, "energy_eV": 1.29, "by_charge_with_fermi_level_at_valence_band_top_eV": {"+2": 0.74, "+1": 0.9, "0": 1.29, "−1": 2.04}}, "rev-vdW-DF2": {"program": "VASP, shifted towards our DFT code", "charge": 1, "energy_eV": 1.72}, "agreement": {"on_the_sign": "they agree", "spread_eV": 0.43, "spread_as_percent_of_the_mean_size": 27}}, "explaining_quantities": {"about": "These are for the first supercell, and the charges that came out stable, except those whose energy is only an estimate. Each functional relaxes from the last one's structure, and stops once it's predicted to gain under 8 meV more (16 in r²SCAN, after its first step), so distances may be a few hundredths of an Å off its own minimum, or still the last one's. One k-point can split bonds that should be equal, by as much as 6% for a soft centre in a narrow gap, and so a splitting of that size doesn't show a real distortion. A guest's move off its site may be false too. Orbitals are Kohn–Sham ones at the supercell's one k-point, which misses the band edges, and count from that functional's own valence-band top with no correction for the cell's charge, so they aren't transition levels. The nearest atoms needn't all be bonded.", "host_band_edges_on_r²SCAN+rVV10's_structure_with_the_mean_potentials_aligned": {"r²SCAN+rVV10": {"valence_band_top_eV": 0.0, "conduction_band_bottom_eV": 0.86}, "HSE06": {"valence_band_top_eV": -0.25, "conduction_band_bottom_eV": 0.94}}, "host_static_permittivity_in_r²SCAN_principal_values": [8.9, 20.4, 20.4], "r²SCAN+rVV10": {"moments_and_shares": "within VASP's atomic spheres", "nearest_atoms_of_the_replaced_atom_Å": {"Te": [2.71, 2.71, 2.72, 2.72, 2.72, 2.72]}, "by_charge": {"+2": {"no_atom_moved_in_this_functional": true, "nearest_atoms_Å": {"Te": [2.63, 2.64, 2.7, 2.71, 2.71, 2.71]}, "guest_off_its_site_Å": 0.26, "largest_move_of_a_host_atom_Å": 0.16, "the_cell's_moment_μB": 1, "moment_on_the_guest_μB": 0.08, "highest_filled_orbital": {"eV": -0.16, "percent_on_the_guest": 1}, "lowest_empty_orbital": {"eV": 0.07, "percent_on_the_guest": 11}}, "+1": {"nearest_atoms_Å": {"Te": [2.6, 2.6, 2.71, 2.71, 2.71, 2.71], "Mo": [3.24, 3.24]}, "guest_off_its_site_Å": 0.34, "the_cell's_moment_μB": 0, "highest_filled_orbital": {"eV": -0.04, "percent_on_the_guest": 8}, "lowest_empty_orbital": {"eV": 0.5, "percent_on_the_guest": 15}}, "0": {"no_atom_moved_in_this_functional": true, "nearest_atoms_Å": {"Te": [2.62, 2.62, 2.7, 2.71, 2.7, 2.71], "Mo": [3.22, 3.23]}, "guest_off_its_site_Å": 0.37, "largest_move_of_a_host_atom_Å": 0.2, "the_cell's_moment_μB": 1, "moment_on_the_guest_μB": 0.14, "highest_filled_orbital": {"eV": 0.44, "percent_on_the_guest": 14}, "lowest_empty_orbital": {"eV": 0.81, "percent_on_the_guest": 14}}, "-1": {"is_settled": false, "nearest_atoms_Å": {"Te": [2.64, 2.64, 2.64, 2.64, 2.72, 2.72]}, "guest_off_its_site_Å": 0.29, "largest_move_of_a_host_atom_Å": 0.29, "the_cell's_moment_μB": 2, "moment_on_the_guest_μB": 0.11, "highest_filled_orbital": {"eV": 0.62, "percent_on_the_guest": 11}, "lowest_empty_orbital": {"eV": 1.02, "percent_on_the_guest": 10}}}}, "HSE06": {"moments_and_shares": "Hirshfeld's and Voronoi's, in our DFT code", "nearest_atoms_of_the_replaced_atom_Å": {"Te": [2.7, 2.7, 2.71, 2.71, 2.71, 2.71]}, "by_charge": {"+2": {"nearest_atoms_Å": {"Te": [2.61, 2.61, 2.69, 2.69, 2.7, 2.7]}, "guest_off_its_site_Å": 0.27, "largest_move_of_a_host_atom_Å": 0.15, "the_cell's_moment_μB": 1, "moment_on_the_guest_μB": 0.07, "highest_filled_orbital": {"percent_on_the_guest": 0}, "lowest_empty_orbital": {"eV": 0.37, "percent_on_the_guest": 10}}, "+1": {"nearest_atoms_Å": {"Te": [2.59, 2.59, 2.7, 2.7, 2.7, 2.7], "Mo": [3.22, 3.22]}, "guest_off_its_site_Å": 0.37, "largest_move_of_a_host_atom_Å": 0.2, "the_cell's_moment_μB": 0, "highest_filled_orbital": {"percent_on_the_guest": 2}, "lowest_empty_orbital": {"eV": 0.82, "percent_on_the_guest": 12}}, "0": {"nearest_atoms_Å": {"Te": [2.6, 2.6, 2.67, 2.67, 2.72, 2.72], "Mo": [3.19]}, "guest_off_its_site_Å": 0.36, "largest_move_of_a_host_atom_Å": 0.21, "the_cell's_moment_μB": 1, "moment_on_the_guest_μB": 0.08, "highest_filled_orbital": {"eV": 0.14, "percent_on_the_guest": 7}, "lowest_empty_orbital": {"eV": 1.17, "percent_on_the_guest": 9}}, "-1": {"nearest_atoms_Å": {"Te": [2.62, 2.62, 2.63, 2.63, 2.7, 2.7]}, "guest_off_its_site_Å": 0.31, "largest_move_of_a_host_atom_Å": 0.29, "the_cell's_moment_μB": 2, "moment_on_the_guest_μB": 0.08, "highest_filled_orbital": {"eV": 0.46, "percent_on_the_guest": 8}, "lowest_empty_orbital": {"eV": 1.41, "percent_on_the_guest": 7}}}}, "DD-RSH-CAM": {"moments_and_shares": "Hirshfeld's and Voronoi's, in our DFT code", "nearest_atoms_of_the_replaced_atom_Å": {"Te": [2.7, 2.7, 2.71, 2.71, 2.71, 2.71]}, "by_charge": {"+2": {"is_settled": false, "nearest_atoms_Å": {"Te": [2.62, 2.62, 2.69, 2.69, 2.7, 2.7]}, "guest_off_its_site_Å": 0.26, "largest_move_of_a_host_atom_Å": 0.15, "the_cell's_moment_μB": 1, "moment_on_the_guest_μB": 0.08, "highest_filled_orbital": {"eV": -0.16, "percent_on_the_guest": 0}, "lowest_empty_orbital": {"eV": 0.38, "percent_on_the_guest": 10}}, "+1": {"is_settled": false, "nearest_atoms_Å": {"Te": [2.6, 2.6, 2.7, 2.7, 2.7, 2.7], "Mo": [3.23, 3.23]}, "guest_off_its_site_Å": 0.34, "largest_move_of_a_host_atom_Å": 0.19, "the_cell's_moment_μB": 0, "highest_filled_orbital": {"eV": -0.16, "percent_on_the_guest": 1}, "lowest_empty_orbital": {"eV": 0.77, "percent_on_the_guest": 12}}, "0": {"is_settled": false, "nearest_atoms_Å": {"Te": [2.6, 2.6, 2.68, 2.68, 2.71, 2.71], "Mo": [3.21]}, "guest_off_its_site_Å": 0.35, "largest_move_of_a_host_atom_Å": 0.2, "the_cell's_moment_μB": 1, "moment_on_the_guest_μB": 0.1, "highest_filled_orbital": {"percent_on_the_guest": 8}, "lowest_empty_orbital": {"eV": 1.09, "percent_on_the_guest": 9}}, "-1": {"is_settled": false, "nearest_atoms_Å": {"Te": [2.63, 2.63, 2.63, 2.63, 2.71, 2.71]}, "guest_off_its_site_Å": 0.3, "largest_move_of_a_host_atom_Å": 0.29, "the_cell's_moment_μB": 2, "moment_on_the_guest_μB": 0.09, "highest_filled_orbital": {"eV": 0.43, "percent_on_the_guest": 7}, "lowest_empty_orbital": {"eV": 1.34, "percent_on_the_guest": 7}}, "-2": {"is_settled": false, "nearest_atoms_Å": {"Te": [2.62, 2.62, 2.65, 2.65, 2.69, 2.69]}, "guest_off_its_site_Å": 0.24, "largest_move_of_a_host_atom_Å": 0.3, "the_cell's_moment_μB": 1, "moment_on_the_guest_μB": -0.04, "highest_filled_orbital": {"eV": 0.79, "percent_on_the_guest": 11}, "lowest_empty_orbital": {"eV": 1.39, "percent_on_the_guest": 0}}}}}, "structure": {"host": {"relaxed_in": "r²SCAN+rVV10", "relaxed_by": "our DFT code", "cell": {"a": 3.542, "c": 14.181}, "sites": [["Mo", "2c", "1/3", "2/3", 0.25], ["Te", "4f", "1/3", "2/3", 0.6235]], "starting_structure": "a measured one from the Crystallography Open Database"}, "defect_in_r²SCAN+rVV10": {"supercell_vectors_Å": [[10.627, 0.0, 0.0], [5.313, 9.203, 0.0], [0.0, 0.0, 14.181]], "the_16_nearest_atoms_from_the_guest_by_charge_Å": {"+2": [["Te", 0.01, 1.88, 1.84], ["Te", 0.01, 1.88, -1.85], ["Te", -1.69, -1.29, 1.68], ["Te", -1.68, -1.29, -1.68], ["Te", 1.7, -1.29, 1.67], ["Te", 1.69, -1.29, -1.68], ["Mo", 1.75, 2.82, 0.0], ["Mo", -1.74, 2.83, 0.0], ["Mo", -3.56, -0.22, 0.0], ["Mo", 3.57, -0.24, 0.0], ["Mo", -1.74, -3.47, -0.01], ["Mo", 1.77, -3.48, -0.01], ["Te", -3.52, 1.8, 1.81], ["Te", -3.52, 1.8, -1.81], ["Te", 3.56, 1.8, 1.79], ["Te", 3.56, 1.8, -1.8]], "+1": [["Te", 0.01, 1.82, 1.86], ["Te", 0.01, 1.82, -1.86], ["Te", -1.66, -1.37, 1.66], ["Te", 1.66, -1.37, -1.65], ["Te", -1.66, -1.37, -1.66], ["Te", 1.66, -1.37, 1.65], ["Mo", 1.72, 2.74, 0.0], ["Mo", -1.7, 2.76, 0.0], ["Mo", -3.58, -0.33, 0.0], ["Mo", 3.58, -0.34, 0.0], ["Mo", -1.73, -3.57, 0.0], ["Mo", 1.74, -3.59, 0.0], ["Te", -3.51, 1.71, 1.78], ["Te", -3.51, 1.71, -1.78], ["Te", 3.54, 1.7, 1.78], ["Te", 3.54, 1.7, -1.78]], "0": [["Te", 0.0, 1.82, 1.88], ["Te", 0.0, 1.82, -1.88], ["Te", -1.67, -1.37, -1.63], ["Te", -1.67, -1.38, 1.63], ["Te", 1.67, -1.38, -1.62], ["Te", 1.67, -1.38, 1.62], ["Mo", 1.72, 2.72, 0.0], ["Mo", -1.71, 2.74, 0.0], ["Mo", -3.65, -0.39, 0.0], ["Mo", 3.65, -0.4, 0.0], ["Mo", -1.73, -3.6, 0.0], ["Mo", 1.74, -3.62, 0.0], ["Te", -3.52, 1.68, 1.77], ["Te", -3.52, 1.68, -1.77], ["Te", 3.53, 1.66, 1.77], ["Te", 3.53, 1.66, -1.77]], "-1, not settled": [["Te", -0.28, 1.95, -1.75], ["Te", -0.28, 1.95, 1.75], ["Te", 1.54, -1.27, -1.72], ["Te", 1.54, -1.27, 1.72], ["Te", -1.87, -1.14, 1.61], ["Te", -1.87, -1.14, -1.61], ["Mo", 1.53, 2.95, 0.0], ["Mo", 3.36, -0.22, 0.0], ["Mo", -2.0, 3.18, 0.0], ["Mo", 1.62, -3.44, 0.0], ["Mo", -2.02, -3.38, 0.0], ["Mo", -3.93, -0.26, 0.0], ["Te", 3.31, 1.87, 1.77], ["Te", 3.31, 1.87, -1.77], ["Te", -3.71, 1.86, 1.73], ["Te", -3.71, 1.86, -1.73]]}}}, "notes": {"on all the methods": ["Charges from +3 to −3 were calculated, in a supercell of 54 atoms whose images lie 10.6 Å apart. There, at one mean-value k-point, away from Γ, VASP relaxed 105 defect structures with PBEsol, and then, with r²SCAN+rVV10, the best at each charge that the defect held. A relaxation stops, often at its first step in the second functional, once it is predicted to gain under 4 meV more in the first or 8 meV in the second (16 after its first step), and that gain is counted. One that runs out of steps may have up to 50 meV left. The size correction (after Kumagai and Oba) uses a static permittivity of 9 to 20 by axis. That correction takes the crystal as uniform, and served for the search's comparisons of sites, structures and spins in PBEsol and r²SCAN+rVV10, and for relaxation energies. For the formation energies and levels it was then replaced, in each functional and supercell, by a like correction for a Gaussian charge in a stack of dielectric slabs, one for each layer, with 0.5 Å of vacuum between them and the same overall permittivities. That includes a dipole across the nearest gap between layers, whose size was matched to the far atoms' potentials. None of the tests against measurements used the slabs. Of the structures in PBEsol, 64 began from random distortions, at charges of +3, +2, +1, 0, −1 and −2, and one of these came to no usable end. Where PBEsol left other forms near the best there, the lowest few were relaxed in r²SCAN+rVV10 too. Last, four in PBEsol began from the best structure of a nearby charge. That stage found no clearly lower state that is counted. Since the first supercell's size can decide between close structures, four more of them, at charges of +2, +1 and −1, were relaxed in r²SCAN+rVV10 in a larger one too. No clearly lower state came of that.", "Only the nearest neighbours are listed, so longer bonds may be left out.", "Every value leaves out spin–orbit coupling, which in r²SCAN+rVV10 hardly changes the host's gap. It is strong in the 5d shell of Ir, so any level or spin that involves that shell is less sure.", "The host was relaxed with its symmetry kept. On a coarser k-mesh that both codes took, VASP's gap with the supercell's PAW files differs from our DFT code's in HSE06 by −0.004 eV (−0.3%), and in DD-RSH-CAM by +0.008 eV (+0.7%).", "DD-RSH-CAM's share of exact exchange comes from the electronic permittivity in r²SCAN, and wasn't made self-consistent. Fitted to the screening in the random-phase approximation on r²SCAN's bands, its inverse range is 1.32 Å⁻¹.", "The search can still miss a lower structure. In 91 settled defects of a random sample, twelve further random starting structures at each charge that they held lowered the least energy at some Fermi level by over 0.1 eV in 11, in r²SCAN's first supercell. The median of those falls was 0.4 eV (17% of the gap), and the largest 1.9 eV. Counting unstable charges too, 27 of 424 states fell by over 0.1 eV. This record's values include no such further random structures.", "To scale any error here, 0.1 eV is 8.4% of this crystal's gap in HSE06. The tests and other runs of ours that the methods' notes cite mostly used earlier builds of the programs."], "on r²SCAN+rVV10": ["Aligned by the mean electrostatic potential, HSE06's valence-band top lies 0.25 eV below r²SCAN+rVV10's, and its conduction-band bottom 0.08 eV above r²SCAN+rVV10's, whose gap is 0.86 eV with the supercell's settings. Unless it is said below, a deep level stays put while those edges move, so its depth changes by that edge's shift.", "With r²SCAN+rVV10, VASP also relaxed the states that are stable or nearly so in a larger supercell, of 114 atoms whose images lie 15.4 Å apart, and corrected them likewise. That changed their energies by +0.09 eV at +3, +0.15 eV at +2, +0.19 eV at +1, +0.10 eV at 0, +0.09 eV at −1 and +0.08 eV at −2. In that cell they and the perfect crystal were last relaxed with four k-points in place of one, which by itself changed their energies by up to 0.04 eV. The results include those changes, while the structures and the relaxation that follows a capture are the first cell's. Any other charge takes the change of the nearest one that was repeated. Counting from the valence-band top, the first cell alone gave (+2/+1) at 0.25 eV; (+1/0) at 0.68 eV; (0/−1) at 0.99 eV. A still larger cell might move the formation energy by up to as much again, either way.", "Where one more hole or electron leaves the structure and the other spins much as they were, the number of such carriers that are taken to move with their band edge grows by at most one, and beyond the stable charges it doesn't fall. ", "At a charge of −1, with two unpaired electrons and 67% of the atoms' spin on three Mo, it has 6 Te at 2.64 to 2.72 Å, where Mo had 6 Te at 2.72 Å, and lies 0.3 Å off the site. At a charge of 0, with one unpaired electron and 62% of the atoms' spin on two Mo, it has 6 Te at 2.62 to 2.71 Å, where Mo had 6 Te at 2.72 Å, and lies 0.4 Å off the site. At a charge of +1, it has 6 Te at 2.60 to 2.71 Å, where Mo had 6 Te at 2.72 Å, and lies 0.3 Å off the site. At a charge of +2, with one unpaired electron and 66% of the atoms' spin on two Mo, it has 6 Te at 2.63 to 2.71 Å, where Mo had 6 Te at 2.72 Å, and lies 0.3 Å off the site.", "At a charge of +1 the defect can capture an electron from the conduction-band bottom, which frees 0.59 eV. The atoms then move, by 1.8 amu^½ Å in mass-weighted distance, and give 0.08 eV to phonons, so the emission peaks at 0.52 eV. They relax too little within the cell for the phonons' energy to be told from noise, but by a classical estimate the band is 0.15 eV wide at half its height at 300 K. As it came, that energy is 19 meV, for a Huang–Rhys factor of 3.9, which is only for information. The two states' parabolas cross 0.89 eV up, which is the classical barrier to capture without light. Any error in HSE06's gap passes into these energies. This isn't the light of a transition within Ir's own d or f shells, which wasn't calculated. With so little relaxation the barrier can't be told from noise either. In our tests of an earlier version of this method in GaN, emission peaks were 0.15 to 0.9 eV too low, or 4 to 26% of its gap.", "Each layer's mean position in its plane was held, since in a supercell one defect can make whole layers slide, as it couldn't in a large crystal. Where Ir has a partly filled d or f shell, its levels are less sure, since r²SCAN misplaces such a shell. The spin isn't settled, since in the first supercell, with no unpaired electrons the charge of −1 lies only about 0.03 eV higher than with two. That near the valence-band top, and at so high a charge, (+2/+1) may not lie in the gap at all, given the error of the correction for the cell's size.", "At a charge of −3, where it isn't stable, the last carriers may be the band's own, which only so small a cell holds near the defect.", "The chemical potentials rest on energies at 0 K in r²SCAN+rVV10, by our DFT code, of the elements, the host and any competing phases, each relaxed within its symmetry and searched for lower magnetic states in small cells. Those phases were picked from lists of known and predicted crystals by earlier calculations and learned potentials' estimates, so one may have been missed. Unmeasured cells that seem to be only the host with a little of the guest weren't counted.", "The formation energy depends only on the difference between the two chemical potentials, and other pairs may give the same."], "on HSE06": ["Our DFT code then relaxed the perfect cell and eleven of the defect's structures in HSE06, on the same lattice but without dispersion forces. The perfect cell's atoms moved by up to 0.02 Å, which gained 0.13 eV, and the defect's structures were given the same moves beforehand. The valence-band top and the gap of 1.21 eV are HSE06's by our DFT code for the crystal's own cell, whose atoms were relaxed likewise, but on a k-mesh and with its symmetry kept. That widened the gap by 0.02 eV.", "At each structure's end our DFT code searched for a lower electronic state, with the net spin free. The atoms were held in that search, so it can miss a state that is lower only once they have moved. At a charge of +3 it found a state 0.07 eV lower, with a net moment of 0.0 μB, which isn't counted, since a carrier is in a band or a wide orbital there, which gains too much by exchange with itself in so small a cell. At a charge of −3 it found a state 0.45 eV lower, with a net moment of 0.0 μB, which isn't counted, since the host's atoms take moments in it.", "At a charge of +1 the defect was also relaxed from the structure and spin that it has in DD-RSH-CAM, which gave no clearly lower state that it holds tightly.", "With r²SCAN+rVV10, VASP also relaxed the states that are stable or nearly so in a larger supercell, of 114 atoms whose images lie 15.4 Å apart, and corrected them likewise. That changed their energies by +0.09 eV at +3, +0.15 eV at +2, +0.19 eV at +1, +0.10 eV at 0, +0.09 eV at −1 and +0.08 eV at −2. In that cell they and the perfect crystal were last relaxed with four k-points in place of one, which by itself changed their energies by up to 0.04 eV. HSE06 wasn't run in that cell, and its energies at those charges are given the same changes. Any other charge takes the change of the nearest one that was repeated.", "As the Fermi level rises through the gap, the defect's charge goes from +2 to +1, then 0, then −1. (+2/+1) lies 0.16 eV above the valence-band top and 1.05 eV below the conduction-band bottom. (+1/0) lies 0.39 eV above the valence-band top and 0.81 eV below the conduction-band bottom. (0/−1) lies 0.75 eV above the valence-band top and 0.46 eV below the conduction-band bottom.", "Counting from the valence-band top, the study from r²SCAN+rVV10's energies, in HSE06's gap of 1.19 eV on r²SCAN's structure, has (+2/+1) at 0.29 eV; (+1/0) at 0.59 eV; (0/−1) at 0.98 eV.", "At a charge of −1, with two unpaired electrons and 79% of the atoms' spin on four Mo, it has 6 Te at 2.62 to 2.70 Å, where Mo had 6 Te at 2.71 Å, and lies 0.3 Å off the site. At a charge of 0, with one unpaired electron and 83% of the atoms' spin on three Mo, it has 6 Te at 2.60 to 2.72 Å, where Mo had 6 Te at 2.71 Å, and lies 0.4 Å off the site. At a charge of +1, it has 6 Te at 2.59 to 2.70 Å, where Mo had 6 Te at 2.71 Å, and lies 0.4 Å off the site. At a charge of +2, with one unpaired electron and 59% of the atoms' spin on two Mo, it has 6 Te at 2.61 to 2.70 Å, where Mo had 6 Te at 2.71 Å, and lies 0.3 Å off the site.", "The defect's own relaxation in HSE06 gained 0.02 eV at +3, 0.01 eV at +2, 0.01 eV at +1, 0.06 eV at 0, 0.03 eV at −1, 0.03 eV at −2 and 0.02 eV at −3.", "At a charge of −1 the defect can capture a hole from the valence-band top, which frees 0.75 eV. The atoms then move, by 5.4 amu^½ Å in mass-weighted distance, and give 0.19 eV to phonons, so the emission peaks at 0.55 eV. By the forces that set off that motion, the phonons' mean energy is 11 meV, and so the Huang–Rhys factor is 17. That makes the band 0.11 eV wide at half its height in the cold, and 0.24 eV at 300 K. The two states' parabolas cross 0.40 eV up, which is the classical barrier to capture without light. Any error in HSE06's gap passes into these energies. Stiff modes rule the phonons' mean energy, so the Huang–Rhys factor is a lower bound. This isn't the light of a transition within Ir's own d or f shells, which wasn't calculated. This hybrid's light, as it's calculated here, wasn't checked against measurement. This capture's relaxation rests on one k-point in the first supercell, and has no usable check on more. ", "Each layer's mean position in its plane was held, since in a supercell one defect can make whole layers slide, as it couldn't in a large crystal. Where Ir has a partly filled d or f shell, its levels are less sure, since its starting structures and spins come from semilocal functionals, and a hybrid too can misplace such a shell. That near the valence-band top, and at so high a charge, (+2/+1) may not lie in the gap at all, given the error of the correction for the cell's size.", "The charge +1 is stable by only 0.12 eV, which is within this method's error, so it may not be stable at all."], "on DD-RSH-CAM": ["Our DFT code then relaxed the perfect cell and eleven of the defect's structures in DD-RSH-CAM, on the same lattice but without dispersion forces. The perfect cell's atoms moved by up to 0.02 Å, which gained 0.09 eV, and the defect's structures were given the same moves beforehand. The valence-band top and the gap of 1.14 eV are DD-RSH-CAM's by our DFT code for the crystal's own cell, whose atoms were relaxed likewise, but on a k-mesh and with its symmetry kept. That widened the gap by 0.01 eV. DD-RSH-CAM's share of exact exchange falls from 100% at short range to 6% at long range, which is the inverse of the crystal's electronic permittivity, and is half way between at 0.4 Å. Where a band edge is made of d levels whose shell isn't full, DD-RSH-CAM's gap can be far too wide: by 1 to 3 eV in the monoxides from MnO to NiO (Liu et al., 2020, J. Phys.: Condens. Matter 32, 015502). In our tests it is 0.7 eV too wide in TiO₂, whose shell is empty, and in LiCoO₂, whose cobalt has no moment, it is 6.5 eV where HSE06 gives 4.2.", "At each structure's end our DFT code searched for a lower electronic state, with the net spin free. The atoms were held in that search, so it can miss a state that is lower only once they have moved. At a charge of +3 it found a state 0.08 eV lower, with a net moment of 0.0 μB, which isn't counted, since a carrier is in a band or a wide orbital there, which gains too much by exchange with itself in so small a cell. At a charge of +1 the state that counts is that search's, with opposed moments and no net spin, and lies 0.04 eV below the state with no net spin from which the search began, which is part of its gain on relaxing. At a charge of −3 it found a state 0.49 eV lower, with a net moment of 0.0 μB, which isn't counted, since the host's atoms take moments in it.", "At a charge of +1 the defect was also relaxed from the structure and spin that it has in HSE06, which gave no clearly lower state that it holds tightly.", "With r²SCAN+rVV10, VASP also relaxed the states that are stable or nearly so in a larger supercell, of 114 atoms whose images lie 15.4 Å apart, and corrected them likewise. That changed their energies by +0.09 eV at +3, +0.15 eV at +2, +0.19 eV at +1, +0.10 eV at 0, +0.09 eV at −1 and +0.08 eV at −2. In that cell they and the perfect crystal were last relaxed with four k-points in place of one, which by itself changed their energies by up to 0.04 eV. DD-RSH-CAM wasn't run in that cell, and its energies at those charges are given the same changes. Any other charge takes the change of the nearest one that was repeated.", "As the Fermi level rises through the gap, the defect's charge seems to go from +2 to +1, then 0, then −1, then −2. (+2/+1) isn't settled, and came out 0.14 eV above the valence-band top and 1.00 eV below the conduction-band bottom. (+1/0) isn't settled, and came out 0.36 eV above the valence-band top and 0.78 eV below the conduction-band bottom. (0/−1) isn't settled, and came out 0.69 eV above the valence-band top and 0.45 eV below the conduction-band bottom. (−1/−2) isn't settled, and came out 1.12 eV above the valence-band top and 0.02 eV below the conduction-band bottom.", "Counting from the valence-band top, the study from r²SCAN+rVV10's energies, in HSE06's gap of 1.2 eV, has (+2/+1) at 0.29 eV; (+1/0) at 0.59 eV; (0/−1) at 0.98 eV. That puts (+2/+1) 0.90 eV, (+1/0) 0.59 eV and (0/−1) 0.21 eV below HSE06's conduction-band bottom.", "At a charge of −1, with two unpaired electrons and 77% of the atoms' spin on four Mo, it has 6 Te at 2.63 to 2.71 Å, where Mo had 6 Te at 2.71 Å, and lies 0.3 Å off the site. At a charge of 0, with one unpaired electron and 81% of the atoms' spin on three Mo, it has 6 Te at 2.60 to 2.71 Å, where Mo had 6 Te at 2.71 Å, and lies 0.4 Å off the site. At a charge of −2, with one unpaired electron and 77% of the atoms' spin on five Mo, it has 6 Te at 2.62 to 2.69 Å, where Mo had 6 Te at 2.71 Å. At a charge of +1, it has 6 Te at 2.60 to 2.70 Å, where Mo had 6 Te at 2.71 Å, and lies 0.3 Å off the site. At a charge of +2, with one unpaired electron and 57% of the atoms' spin on two Mo, it has 6 Te at 2.62 to 2.70 Å, where Mo had 6 Te at 2.71 Å, and lies 0.3 Å off the site.", "The defect's own relaxation in DD-RSH-CAM gained 0.01 eV at +3, 0.01 eV at +2, 0.05 eV at +1, 0.06 eV at 0, 0.03 eV at −1, 0.17 eV at −2 and 0.01 eV at −3.", "The following capture's numbers are only for information, and aren't settled, since its level isn't. At a charge of −1 the defect can capture a hole from the valence-band top, which frees 0.69 eV. The atoms then move, by 5.7 amu^½ Å in mass-weighted distance, and give 0.12 eV to phonons, so the emission peaks at 0.57 eV. By the forces that set off that motion, the phonons' mean energy is 13 meV, and so the Huang–Rhys factor is 8.8. That makes the band 0.09 eV wide at half its height in the cold, and 0.18 eV at 300 K. The two states' parabolas cross 0.70 eV up, which is the classical barrier to capture without light. Any error in DD-RSH-CAM's gap passes into these energies.", "Each layer's mean position in its plane was held, since in a supercell one defect can make whole layers slide, as it couldn't in a large crystal. Where Ir has a partly filled d or f shell, its levels are less sure, since its starting structures and spins come from semilocal functionals, and a hybrid too can misplace such a shell. That near the valence-band top, and at so high a charge, (+2/+1) may not lie in the gap at all, given the error of the correction for the cell's size. That near the conduction-band bottom, and at so high a charge, (−1/−2) may not lie in the gap at all, given the error of the correction for the cell's size."]}, "run_times": ["HSE06 single point, with a search for lower states, in our DFT code, 2 runs (54 atoms): 724 to 1,732 s each on 8 vCPUs (Intel Xeon).", "HSE06 relaxation, with a search for lower states, in our DFT code, 12 runs (54 atoms): 332 to 5,184 s each on 8 vCPUs (AMD EPYC, Intel Xeon).", "HSE06 band edges of the host in our DFT code, 2 runs (6 atoms): 9 to 10 s each on 16 vCPUs (Intel Xeon).", "HSE06 relaxation of the host's own cell in our DFT code (6 atoms): 12 s on 8 vCPUs (AMD EPYC).", "DD-RSH-CAM single point, with a search for lower states, in our DFT code, 2 runs (54 atoms): 1,016 to 1,461 s each on 8 vCPUs (AMD EPYC, Intel Xeon).", "DD-RSH-CAM relaxation, with a search for lower states, in our DFT code, 12 runs (54 atoms): 308 to 6,352 s each on 8 vCPUs (AMD EPYC, Intel Xeon).", "DD-RSH-CAM band edges of the host in our DFT code, 2 runs (6 atoms): 14 to 15 s each on 16 vCPUs (Intel Xeon).", "DD-RSH-CAM relaxation of the host's own cell in our DFT code (6 atoms): 12 s on 8 vCPUs (AMD EPYC).", "HSE06 single point of a reference in our DFT code, 2 runs (1 atoms): 11 to 16 s each on 8 vCPUs (AMD EPYC).", "r²SCAN+rVV10 single point, with a search for lower states, in our DFT code, 5 runs (54 atoms): 263 to 696 s each on 8 vCPUs (AMD EPYC, Intel Xeon).", "r²SCAN+rVV10 single point of a reference in our DFT code, 2 runs (1 atoms): 4 to 10 s each on 8 vCPUs (AMD EPYC, Intel Xeon).", "G₀W₀ of the host in our DFT code (6 atoms): 56 s on 16 vCPUs (Intel Xeon).", "G₀W₀ of a doped supercell in our DFT code (54 atoms): 110 s on 16 vCPUs (AMD EPYC)."]}